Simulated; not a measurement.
{"formula": "La5Si3O", "space_group": "I4/mcm", "property": "surface energy and work function", "of": {"face": "(0 0 1)", "termination": "half a plane of SiO, with 2 La at 1.46 Å beneath it as cut"}, "method": {"name": "r²SCAN on a slab", "program": "dft"}, "notes": ["The cut leaves half of one plane on each side, and a face that ends in a whole plane can have very different values.", "The cut breaks 18.2 La–La (3.53 to 3.95 Å), 15.2 La–Si (3.37 to 3.57 Å) and 6.1 La–O (2.38 Å) bonds per nm², for the two new faces together.", "The slab is bare and stoichiometric. A learned potential (PET-OMat) chose its cut and starting positions, from which r²SCAN relaxed it."], "caution": "Some of these results are doubtful; see the notes after them.", "values": {"surface_energy_J_per_m2": null, "work_function_eV": null}, "structure": {"cell": {"a": 8.116, "c": 14.296}, "sites": [["La", "4c", 0, 0, 0], ["La", "16l", 0.1638, 0.6638, 0.1478], ["Si", "4a", 0, 0, 0.25], ["Si", "8h", 0.3824, 0.8824, 0], ["O", "4b", 0, 0.5, 0.25]], "relaxed_in": "r²SCAN", "starting_structure": "a calculated one from the Alexandria database", "slab": {"atoms": 36, "thickness_A": 14.3, "surface_cell": {"a": 8.12, "b": 8.12, "gamma": 90.0}}}, "ground_state": {"method": "r²SCAN", "program": "dft", "energy_above_hull_meV_per_atom": 18, "magnetic_order": "ferromagnetic"}, "notes_on_the_results": {"notes": ["More than 3.5 Å below the face, neighbouring atoms move 0.5 Å against each other as the slab relaxes, so it may no longer be a piece of this crystal. So its figures are unreliable, and none is given as a value.", "The remaining notes are on the crystal's structure and ground state.", "DFT often gives a metal weak moments that the real one lacks, so this one's may not be real."], "on_the_method": {"known_error": "None applies, since it gives no value."}}, "run_times": {"this_property": ["The learned potential PET-OMat, first guess at the structure, which DFT may not use (18 atoms): 10 s on 4 vCPUs (AMD EPYC).", "The learned potential PET-OMat, screening and relaxations of candidate slabs, 3 runs (at most 96 atoms): from 2.2 min (1 face) to 5.8 min (12 faces) on 16 vCPUs, summing to 10 min.", "r²SCAN relaxation in a fixed cell, 6 runs (spin-polarised, cell with vacuum): from 1.9 min (54 atoms, 15 k-points, 5 steps) to 15 min (72 atoms, 12 k-points, 9 steps) on 16 vCPUs (AMD EPYC), summing to 40 min.", "r²SCAN single point, 9 runs (spin-polarised): from 2.7 min (18 atoms, 448 k-points) to 13 min (72 atoms, 24 k-points, cell with vacuum) on 16 vCPUs (AMD EPYC), summing to 50 min.", "Together these used 27 vCPU-hours.", "These runs were for 5 cuts of its faces together."]}}